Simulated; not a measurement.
{"formula": "Ca2YAu3", "space_group": "Cmmm", "property": "electric field gradients and quadrupole couplings", "method": {"name": "r²SCAN", "program": "dft", "known_error": "These runs use's own PAW data, which differ from the ground state's."}, "notes": ["The gradients are for atoms at rest. Vzz is the tensor's principal value of largest size. A coupling is the size of eQVzz/h, for the isotope's tabulated quadrupole moment Q (Stone, IAEA, INDC(NDS)-0833, 2021). A site's number counts its element's sites in the structure's order.", "Spin–orbit coupling is left out, which can move the gradients at and beside Au. In our tests it moved some heavy elements' by next to nothing, and Bi's in Bi₂Se₃ by over half."], "caution": "Some of these results are doubtful; see the notes after them.", "values": {"sites": {"Ca": {"Vzz_1e21_V_per_m2": 0.47, "asymmetry": 0.54, "isotope": "43Ca", "quadrupole_coupling_size_MHz": 0.459, "highest_NQR_line_MHz": 0.095}, "Y": {"Vzz_1e21_V_per_m2": -1.76, "asymmetry": 0.39}, "Au1": {"Vzz_1e21_V_per_m2": -8.23, "asymmetry": 0.09, "Vzz_axis": "along a", "isotope": "197Au", "quadrupole_coupling_size_MHz": 109, "highest_NQR_line_MHz": 54.5}, "Au2": {"Vzz_1e21_V_per_m2": 2.92, "asymmetry": 0.97, "Vzz_axis": "along a", "isotope": "197Au", "quadrupole_coupling_size_MHz": 38.6, "highest_NQR_line_MHz": 22.1}}}, "structure": {"cell": {"a": 5.075, "b": 15.42, "c": 3.57}, "sites": [["Ca", "4i", 0, 0.3311, 0], ["Y", "2a", 0, 0, 0], ["Au", "2c", 0.5, 0, 0.5], ["Au", "4j", 0, 0.1569, 0.5]], "relaxed_in": "r²SCAN", "starting_structure": "a calculated one from the Alexandria database"}, "ground_state": {"method": "r²SCAN", "program": "dft", "energy_above_hull_meV_per_atom": 29, "magnetic_order": "none"}, "notes_on_the_results": {"notes": ["At Au2, a coarser mesh of k-points changes the gradient by 9%.", "By Löwdin's projections in the DFT code, Au1's d orbitals hold 9.65 electrons, and dxy + dx²−y² − (dxz + dyz)/2 − dz² is +0.03, with z along the axis of Vzz; Au2's d orbitals hold 9.67 electrons, and dxy + dx²−y² − (dxz + dyz)/2 − dz² is −0.02, with z along the axis of Vzz. These counts move charge from anions to cations, so they compare only between sites with like neighbours, and to about 0.03 electron. A positive imbalance makes Vzz more positive, but uneven p orbitals, which aren't counted, often outweigh it.", "The gradient at Au1 and Au2 is less sure than the known error says. Those of linear gold(I) were 11 to 38% too small, and those of square-planar gold(III) up to 1.9 mm/s off, most of all where the measured one is near zero.", "At Ca and Y, a coarser mesh of k-points may change the gradient by up to a quarter, or by 0.04 × 10²¹ V/m² where it is small.", "Where the asymmetry is near 1, Vzz's sign and axis say little."]}, "run_times": {"this_property": ["r²SCAN single point with electric field gradients (6 atoms, 2,880 k-points): 2.8 min on 4 vCPUs (Intel Xeon).", "r²SCAN single point with electric field gradients on a coarser k-mesh as a check (6 atoms, 1,296 k-points): 40 s on 4 vCPUs (Intel Xeon).", "r²SCAN single point (6 atoms, 640 k-points): 28 s on 4 vCPUs (AMD EPYC).", "Together these used 16 vCPU-minutes."]}}